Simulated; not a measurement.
{"reaction": "SnMe2(OMe)2 → SnMe(OMe)2 + Me", "what": "Loss of Me from dimethoxodimethyltin as a radical, in the gas", "ligands": {"Me": "methyl", "OMe": "methoxo"}, "about": "Each species is calculated as one uncharged molecule in vacuum, in its lowest form found, whatever its form in a real solid, liquid or vapour. Molecules are chosen to fill series, and some have never been made.", "series": ["Loss of Me from MMe2(OMe)2 as a radical, in the gas", "Loss of Me from SnMe2Z2 as a radical, in the gas", "Loss of Me from SnMeₙ(OMe)₄₋ₙ as a radical, in the gas"], "method": {"program": "Our DFT code, in Gaussian basis sets, with all electrons and scalar relativity (X2C).", "structures": "Shapes, conformers and spins were searched with the learned potential OrbMol-v2. The lowest few of each spin were then relaxed in PBE0-D3(BJ), which also gave the harmonic vibrations. That used x2c-TZVPPall on C and H, and the energies' basis on other atoms.", "energies": "Single points on those structures, each with a search for lower electronic states, in x2c-TZVPPall (quadruple zeta from K on) with added diffuse functions, and with no counterpoise correction. Open shells are unrestricted, and so is a singlet where that lowers it. Each species has the spin that is lowest in ωB97M-V, which is the main method. ωB97M(2) is a double hybrid.", "CCSD(T)": "On restricted Hartree–Fock orbitals, in x2c-TZVPPall, plus MP2's change on going to x2c-QZVPPall with added diffuse functions. Hf to Hg instead have cc-pwCVTZ-PP and cc-pwCVQZ-PP, with core potentials. The valence is correlated, with any shells just under it, and the rest is frozen. It isn't extrapolated to a complete basis.", "ωB97M-V in PySCF": "A repeat in a second code, PySCF, on the same structures, in def2-TZVPPD, which has core potentials beyond Kr and otherwise no relativity.", "thermal_terms": "An ideal gas at 1 bar, of rigid rotors with PBE0-D3(BJ)'s unscaled harmonic vibrations. The entropy of modes under about 100 cm⁻¹ is damped by Grimme's formula. Only one conformer counts, so entropies and free energies of floppy molecules are rough. All the methods share these terms, and the spin–orbit shift.", "charges_and_bond_orders": "Intrinsic charges and spin populations come from our DFT code's own form of intrinsic atomic orbitals, and bond orders are Wiberg–Mayer indices in similar orbitals.", "spin_orbit_coupling": "Its shift is that of self-consistent two-component PBE0, in a triple-zeta basis with spin–orbit core potentials on heavy atoms. A light degenerate radical has its first-order lowering instead, and a free F, Cl or Br atom has its hydride's shift plus that lowering (an atom's from our DFT code's built-in PBE atom)."}, "check_against_measurements": "On 36 measured main-group bond enthalpies (nearly all to H, halogens or alkyls, and none of them to Ga or In), ωB97M-V is off by a mean of 10 kJ/mol (3.1%), and passes the marks that were set beforehand. Its changes between like molecules are 18% off, and 40 of the 40 clear ones have the right sign. The other methods' mean errors are PBE0-D3(BJ) 4.7% on 39, r²SCAN-D4 5.4% on 39, ωB97M(2) 3.3%, CCSD(T) 3.3% on 38. Cases that the two ωB97M functionals were probably fitted to don't count for those.", "check_of_the_search": "Of 139 random reactions that were searched again, with 2.5 times the effort and other random starts, 0 of 263 species and 2 of 32 saddles came out over 4 kJ/mol lower. The largest fall in a barrier was 41 kJ/mol (13%). The reaction enthalpies moved by a mean of 0.1 kJ/mol (0.04%). That leaves out 1 whose repeat hadn't ended.", "products_less_reactants": {"enthalpy_at_298_K_kJ_per_mol": {"ωB97M-V": 286.8, "PBE0-D3(BJ)": 274.0, "r²SCAN-D4": 251.5, "ωB97M(2)": 290.9, "CCSD(T)": 289.0, "ωB97M-V in PySCF": 286.6}, "agreement": "The 6 values agree on its sign. They span 39 kJ/mol, or 14% of ωB97M-V's.", "its_parts_kJ_per_mol": {"ωB97M-V electronic energy": 301.4, "spin–orbit shift": -0.1, "PBE0-D3(BJ) zero-point energy": -18.7, "heating to 298 K": 4.2}, "PBE0-D3(BJ)_entropy_at_298_K_J_per_mol_K": 163, "ωB97M-V_Gibbs_energy_at_1_bar_kJ_per_mol": {"298 K": 238, "500 K": 204, "700 K": 169}, "D3(BJ)_dispersion's_part_of_PBE0's_value_kJ_per_mol": 8.3}, "the_broken_bond_in_PBE0-D3(BJ)": {"ligand": "Me", "distances_Å": {"Sn–C": 2.125}, "bond_order": 0.87, "relaxed_force_constant_N_per_m": 224, "ligand's_intrinsic_charge_e": -0.26, "ligand's_Bader_charge_e": -0.33, "electronic_energy_to_part_the_unrelaxed_fragments_kJ_per_mol": 327, "their_relaxation_afterwards_kJ_per_mol": {"the rest": -10, "the ligand": -30}}, "ceilings_on_the_rate": {"method": "A rough ceiling, as no path was searched: the equilibrium constant, times the rate at which the two products would rejoin if every collision of hard spheres 5 Å across did so, and at most kT/h. A barrier to rejoining, a change of spin or the need to line up makes the real rate lower, perhaps by powers of ten. It's the forward rate alone, in the high-pressure limit, so a small molecule at a reactor's pressure can be far slower, and a surface far faster. The rates aren't checked against measurements, and an error of 10 kJ/mol changes one 8-fold at 300 °C. The methods share their entropies, whose error can be tenfold too, and isn't in the spread.", "200 °C": {"log10_of_the_rate_per_s": {"ωB97M-V": -13.0, "PBE0-D3(BJ)": -11.6, "r²SCAN-D4": -9.1, "ωB97M(2)": -13.4, "CCSD(T)": -13.2}, "spread_across_methods_in_powers_of_ten": 4.4, "in_ωB97M-V": {"set_by": "the products' parting", "ΔH_kJ_per_mol": 287, "log10_of_the_prefactor_of_exp(−ΔH/RT)_per_s": 18.7}}, "300 °C": {"log10_of_the_rate_per_s": {"ωB97M-V": -7.4, "PBE0-D3(BJ)": -6.3, "r²SCAN-D4": -4.2, "ωB97M(2)": -7.8, "CCSD(T)": -7.6}, "spread_across_methods_in_powers_of_ten": 3.6, "in_ωB97M-V": {"set_by": "the products' parting", "ΔH_kJ_per_mol": 286, "log10_of_the_prefactor_of_exp(−ΔH/RT)_per_s": 18.7}}, "400 °C": {"log10_of_the_rate_per_s": {"ωB97M-V": -3.5, "PBE0-D3(BJ)": -2.6, "r²SCAN-D4": -0.8, "ωB97M(2)": -3.9, "CCSD(T)": -3.7}, "spread_across_methods_in_powers_of_ten": 3.1, "in_ωB97M-V": {"set_by": "the products' parting", "ΔH_kJ_per_mol": 286, "log10_of_the_prefactor_of_exp(−ΔH/RT)_per_s": 18.6}}}, "species": [{"species": "SnMe2(OMe)2", "name": "dimethoxodimethyltin", "formula": "C4H12O2Sn", "spin": "singlet", "starts_relaxed": {"by the learned potential": 32, "by DFT, until clearly higher": 2}, "in_PBE0-D3(BJ)": {"bonds_to_the_centre": [{"ligand": "Me", "count": 2, "distances_Å": {"Sn–C": 2.125}, "bond_order": 0.87, "relaxed_force_constant_N_per_m": 224, "ligand's_intrinsic_charge_e": -0.26}, {"ligand": "OMe", "count": 2, "distances_Å": {"Sn–O": 1.974}, "bond_order": 0.69, "relaxed_force_constant_N_per_m": 305, "ligand's_intrinsic_charge_e": -0.51}], "angles_degrees": {"C–Sn–C": [123], "C–Sn–O": [104, 111], "O–Sn–O": [104]}, "centre's_charge_e": {"intrinsic": 1.54, "Bader": 2.0}, "dipole_moment_D": 1.72, "highest_filled_level_eV": -7.34, "orbital_gap_eV": 6.8, "zero_point_energy_kJ_per_mol": 406.3, "entropy_at_298_K_J_per_mol_K": 476, "strongest_harmonic_infrared_bands_[cm⁻¹,km/mol]": [[1110, 186], [1120, 201], [2981, 173], [3032, 95], [3078, 94]], "atoms_Å": "Sn 0.000 0.000 0.000; C -1.729 -0.226 -1.214; H -2.405 -0.925 -0.723; H -1.455 -0.613 -2.194; H -2.232 0.733 -1.330; C 1.592 1.314 -0.505; H 2.040 1.008 -1.450; H 2.345 1.261 0.280; H 1.227 2.336 -0.590; C 0.157 -2.814 0.793; O 0.895 -1.738 0.274; H -0.388 -2.549 1.708; H -0.572 -3.206 0.071; H 0.848 -3.625 1.039; C 0.137 0.490 2.883; O -0.731 0.437 1.780; H 0.802 1.364 2.848; H 0.764 -0.406 2.970; H -0.462 0.568 3.795"}}, {"species": "SnMe(OMe)2", "name": "dimethoxo(methyl)tin", "formula": "C3H9O2Sn", "spin": "doublet", "⟨S²⟩_in_ωB97M-V": 0.756, "starts_relaxed": {"by the learned potential": 32, "by DFT, until clearly higher": 3}, "in_PBE0-D3(BJ)": {"bonds_to_the_centre": [{"ligand": "Me", "count": 1, "distances_Å": {"Sn–C": 2.159}, "bond_order": 0.9, "relaxed_force_constant_N_per_m": 176, "ligand's_intrinsic_charge_e": -0.21}, {"ligand": "OMe", "count": 2, "distances_Å": {"Sn–O": 1.985}, "bond_order": 0.76, "relaxed_force_constant_N_per_m": 276, "ligand's_intrinsic_charge_e": -0.48}], "angles_degrees": {"C–Sn–O": [102, 103], "O–Sn–O": [105]}, "centre's_charge_e": {"intrinsic": 1.16, "Bader": 1.55}, "centre's_intrinsic_spin_population": 0.59, "dipole_moment_D": 1.18, "highest_filled_level_eV": -6.07, "orbital_gap_eV": 2.76, "zero_point_energy_kJ_per_mol": 309.3, "entropy_at_298_K_J_per_mol_K": 444, "strongest_harmonic_infrared_bands_[cm⁻¹,km/mol]": [[515, 125], [1109, 106], [1128, 282], [2992, 203], [3045, 98]], "atoms_Å": "Sn 0.000 0.000 0.000; C 1.241 -0.340 -1.733; H 1.237 -1.418 -1.891; H 2.251 0.016 -1.548; H 0.800 0.174 -2.585; C 0.045 -1.669 2.524; O 0.489 -1.498 1.206; H 0.509 -2.573 2.929; H 0.331 -0.832 3.174; H -1.043 -1.791 2.591; C -2.828 -0.994 0.106; O -1.808 -0.445 -0.684; H -3.174 -0.300 0.882; H -3.681 -1.218 -0.540; H -2.520 -1.927 0.594"}}, {"species": "Me", "name": "methyl radical", "formula": "CH3", "smiles": "[CH3]", "spin": "doublet", "⟨S²⟩_in_ωB97M-V": 0.753}], "run_times": ["search over shapes, conformers and spins, with the learned potential OrbMol-v2, 3 runs (4 to 19 atoms): 14 to 169 s each on 4 vCPUs (AMD EPYC).", "PBE0-D3(BJ) relaxations and vibrations, in our DFT code, 2 runs (15 to 19 atoms): 229 to 343 s each on 8 vCPUs (AMD EPYC).", "single points in four functionals, with PBE0's charges and bond orders, in our DFT code, 2 runs (15 to 19 atoms): 63 to 115 s each on 8 vCPUs (AMD EPYC).", "PBE0-D3(BJ) relaxations and vibrations, in our DFT code (4 atoms): 14 s on 4 vCPUs (Intel Xeon).", "single points in four functionals, with PBE0's charges and bond orders, in our DFT code (4 atoms): 15 s on 4 vCPUs (AMD EPYC).", "PBE0 single points without and with spin–orbit coupling, in our DFT code (19 atoms): 16 s on 8 vCPUs (AMD EPYC).", "CCSD(T) in a triple-zeta basis, and MP2 in a quadruple-zeta one, in our DFT code, 2 runs (15 to 19 atoms): 358 to 462 s each on 16 vCPUs (AMD EPYC, Intel Xeon).", "PBE0 single points without and with spin–orbit coupling, in our DFT code, 2 runs (4 to 15 atoms): 3 to 67 s each on 4 vCPUs (AMD EPYC).", "CCSD(T) in a triple-zeta basis, and MP2 in a quadruple-zeta one, in our DFT code (4 atoms): 4 s on 4 vCPUs (AMD EPYC).", "PBE0-D3(BJ) single points of the two unrelaxed fragments, in our DFT code (15 atoms): 11 s on 4 vCPUs (AMD EPYC)."]}